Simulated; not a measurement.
{"property": "migration barrier, by several methods", "host": "BAs", "host_structure": "zinc-blende", "defect": "interstitial Ag", "charge": 1, "unpaired_electrons": 0, "definition": "The highest point of the lowest path that was found on which the guest can travel without end in at least one direction, counted from the defect's lowest form (a form is a relaxed local minimum), at a fixed charge and spin. As for diffusion in equilibrium, the path needn't pass through that form, though a guest that starts there has to get out of it first. The guest may take a host atom's site while that atom stays beside it (within 3.3 Å for the lowest form, unless the path has a lower one, and about 4.7 Å on the way, or 0.3 Å more in the larger cell). It leaves out the energy to form the defect, and any trapping at others. That path is r²SCAN's, for travel in all three dimensions. A rough first look in r²SCAN tried the charges +2, +1 and 0, and set aside +2 and 0, for which it had no lowest form that held its carriers. This one was taken as the only one left. It needn't be the stable one at a given Fermi level.", "in_every_method": "The structures are r²SCAN's, in fixed supercells on the host's r²SCAN lattice, and the other methods' values are at those. A method shares the doubts of those that it builds on. There is no zero-point, thermal or spin–orbit term, and the two functionals have no added dispersion term. The values are for supercells with no spin polarisation, and a state with opposite moments on two parts of the defect can be lower. A charged cell has a uniform background, and no correction, which would nearly cancel in a barrier.", "check_against_measurements": "Only the two functionals were set against measurements of anything like this defect. The search can miss a lower form or path, which no later method would mend, and a measured barrier can include trapping or be along a harder direction.", "methods": [{"method": "r²SCAN", "program": "dft", "how": "Plane-wave PAW DFT, on the host's r²SCAN lattice, with the supercell fixed and all atoms free. Forms were relaxed from many starts and joined by climbing-image elastic bands, in r²SCAN at 420 eV, in 64 sites with 2×2×2 k-points. The search then went on from its low forms and hops in 216 sites with one mean-value k-point. In all it took 36 relaxations and 11 bands in r²SCAN. r²SCAN's barrier is from single points on the deciding structures, at 520 eV with 2×2×2 k-points. Those runs were made earlier, and aren't among the times below.", "known_error": "It missed 10 loosely measured barriers of interstitials, most in nitrides, by 0.43 eV on average (at worst 1.15 too low).", "barrier_eV": 1.15}, {"method": "HSE06", "program": "dft", "how": "r²SCAN's value, plus the change from r²SCAN to HSE06 in self-consistent single points, in 64 sites at 520 eV with 2×2×2 k-points.", "known_error": "With its own structures it did about as well as r²SCAN on those.", "barrier_eV": 1.19}, {"method": "RPA+ on r²SCAN's orbitals", "program": "dft", "how": "r²SCAN's value, plus the change from r²SCAN to exact exchange with random-phase correlation and a local short-range correction, evaluated once on r²SCAN's orbitals. That is for the whole cell of 64 sites at 500 eV, without the cores' correlation, at the one k-point (½, ½, 0).", "known_error": "It wasn't checked on this sort of defect, and was no nearer than r²SCAN to other guests' measured barriers. Another k-point moved its change by up to 0.24 eV in a test with a small gap, and by 0.03 or less in four others.", "barrier_eV": 1.13, "each_run_with_its_scf": ["13.2 minutes on 32 vCPUs, with 18 GiB", "13.6 minutes on 32 vCPUs, with 18 GiB"]}, {"method": "RPA+ on HSE06's orbitals", "program": "dft", "how": "HSE06's value, plus the change from HSE06 to exact exchange with random-phase correlation and a local short-range correction, evaluated once on HSE06's orbitals. That is for the whole cell of 64 sites at 500 eV, without the cores' correlation, at the one k-point (½, ½, 0).", "known_error": "It wasn't checked on this sort of defect, and was no nearer than r²SCAN to other guests' measured barriers. Other k-points moved its change by up to 0.05 eV in five hops in Si and Ge.", "barrier_eV": 1.13, "each_run_with_its_scf": ["16.2 minutes on 32 vCPUs, with 22 GiB", "16.7 minutes on 32 vCPUs, with 22 GiB"]}, {"method": "CCSD(T) embedded in RPA+", "program": "dft", "how": "The value in RPA+ on HSE06's orbitals, plus the change when coupled cluster with singles, doubles and perturbative triples replaces it for 90 electrons on and around 1 Ag, 4 B and 4 As, in the same cell and at the same k-point. It keeps about 8 to 11 virtual natural orbitals for each occupied one, with an MP2 correction for more. The rest of the crystal stays in RPA+.", "known_error": "It wasn't checked on this sort of defect, and was no nearer than r²SCAN to other guests' measured barriers. A larger region or more virtual orbitals moved it by up to 0.03 eV in five simple closed-shell hops.", "doubts": ["Some of these results are doubtful; see the notes after them."], "barrier_eV": 1.03, "each_run_with_its_scf_and_rpa": ["92.0 minutes on 60 vCPUs, with 57 GiB", "84.7 minutes on 60 vCPUs, with 57 GiB"], "notes_on_the_results": {"doubts": ["The region's orbitals weren't clearly set apart from the rest in both structures, so the two regions may not be alike."]}}], "warnings_in_those_runs": {"correlation_precision": "With these settings, the correlated method runs partly below double precision."}, "structures": {"about": "r²SCAN's places in the smaller cell, in Å, of the atoms near the change, at the minimum and then at the saddle, where like atoms are paired by nearness. The saddle needn't lie beside the minimum, so the arrows needn't show a single hop, and an atom's periodic image may be nearer to the guest than the place that is shown. A star marks CCSD(T)'s region.", "unit_cell_ang": [[4.784, 0.0, 0.0], [0.0, 4.784, 0.0], [0.0, 0.0, 4.784]], "supercell_ang": [[0.0, 0.0, 9.568], [9.568, 0.0, 0.0], [0.0, 9.568, 0.0]], "atoms": ["Ag* 0.00 0.00 0.00 → 1.03 1.03 -1.04", "B* 1.27 1.27 1.27 → 1.21 1.21 1.29", "B* -1.28 1.27 -1.28 → -1.30 1.21 -1.22", "B* 1.27 -1.28 -1.28 → 1.21 -1.30 -1.22", "B* -1.28 -1.28 1.27 → -1.19 -1.19 1.18", "As* 0.00 0.00 -2.54 → -0.14 -0.14 -2.62", "As* 2.54 0.00 0.00 → 2.61 -0.14 0.14", "As* 0.00 2.54 0.00 → -0.14 2.61 0.14", "As* 2.39 2.39 -2.40 → 2.45 2.45 -2.45", "As 0.00 0.00 2.54 → 0.00 0.00 2.40", "As 0.00 -2.54 0.00 → 0.00 -2.40 0.00", "As -2.54 0.00 0.00 → -2.40 0.00 0.00", "B 3.62 1.22 -1.22 → 3.67 1.18 -1.18", "B 1.22 1.22 -3.63 → 1.18 1.18 -3.67", "B 1.22 3.62 -1.22 → 1.18 3.67 -1.18"]}, "run_times": ["r²SCAN single point, in the DFT code, 2 runs (65 atoms): 15 to 17 s each on 16 vCPUs (AMD EPYC).", "HSE06 single point, in the DFT code, 2 runs (65 atoms): 90 to 94 s each on 16 vCPUs (AMD EPYC).", "RPA+ single point on r²SCAN's orbitals, in the DFT code, 2 runs (65 atoms): 792 to 817 s each on 32 vCPUs (AMD EPYC).", "RPA+ single point on HSE06's orbitals, in the DFT code, 2 runs (65 atoms): 973 to 1,003 s each on 32 vCPUs (AMD EPYC).", "CCSD(T) within RPA+ single point on HSE06's orbitals, in the DFT code, 2 runs (65 atoms): 5,083 to 5,520 s each on 60 vCPUs (Intel Xeon)."]}